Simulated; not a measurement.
{"formula": "Mg2HgZnS4", "space_group": "I-42m", "property": "quasiparticle band gap", "method": {"name": "G₀W₀ from r²SCAN, without phonons or spin–orbit coupling, but for the values that name the coupling", "program": "dft", "known_error": "In our tests on 16 semiconductors with heavy atoms, none an oxide, G₀W₀ from r²SCAN missed the measured band gap by 0.2 eV on average without spin–orbit coupling, and by 0.13 with it."}, "notes": ["For the gap with spin–orbit coupling, each band edge is moved as the coupling moves it in r²SCAN.", "Excitons absorb light below this gap: by some tens of meV in a covalent semiconductor, by up to several tenths of an eV in an oxide, and by 1 to 4 eV where molecular ions or separate groups, such as NO₂⁻ or VO₄³⁻, hold them.", "The DFT code gives the quasiparticle levels, and our own scripts extrapolate them in plane waves and k-points and interpolate them onto a denser mesh of k-points."], "structure": {"cell": {"a": 5.691, "c": 11.155}, "sites": [["Mg", "4d", 0, 0.5, 0.25], ["Hg", "2a", 0, 0, 0], ["Zn", "2b", 0, 0, 0.5], ["S", "8i", 0.2326, 0.2326, 0.374]], "relaxed_in": "r²SCAN", "starting_structure": "a calculated one from the Alexandria database"}, "values": {"band_gap_eV": 3.3, "gap_type": "direct", "valence_top_at": "Γ", "conduction_bottom_at": "Γ", "least_direct_gap_eV": 3.3, "numerical_error_eV": 0.07, "quasiparticle_weight_at_valence_top": 0.77, "quasiparticle_weight_at_conduction_bottom": 0.8, "gap_between_the_same_states_in_r²SCAN_eV": 2.18, "gap_between_the_same_states_with_bare_exchange_eV": 8.8, "band_gap_with_spin_orbit_eV": 3.28, "least_direct_gap_with_spin_orbit_eV": 3.28}, "ground_state": {"method": "r²SCAN", "program": "dft", "energy_above_hull_meV_per_atom": 29, "band_gap_eV": 2.18, "band_gap_with_spin_orbit_eV": 2.17, "magnetic_order": "none"}, "notes_on_the_results": {"notes": ["On 32 k-points, with the screening and the empty bands cut off at 100 eV, G₀W₀'s gap is an unconverged 3.14 eV. Extrapolating the mesh, from 16 and 32 points, changes that by +0.05 eV. Extrapolating the basis, by runs with harder PAW files and cutoffs of up to 260 eV on a coarser mesh, and by a remainder that is fitted to higher cutoffs in small cells, changes it by +0.10 eV. The numerical error is about ±0.07 eV, mostly from the basis.", "Spin–orbit coupling changes r²SCAN's gap by under 0.02 eV."]}, "run_times": {"this_property": ["G₀W₀@r²SCAN quasiparticle energies with their ground state, 6 runs (8 atoms): from 6 s (4 k-points, 448 bands, 100 eV screening cutoff) to 35 s (4 k-points, 1,762 bands, 260 eV screening cutoff) on 4 vCPUs (AMD EPYC), summing to 1.7 min.", "r²SCAN single point with band energies (8 atoms, 75 k-points, bands at 5 k-points): 4 s on 4 vCPUs (Intel Xeon 6975P-C).", "r²SCAN+SOC single point with band energies (8 atoms, 75 k-points, with a search for the band edges over many further k-points): 16 s on 16 vCPUs (AMD EPYC).", "Together these used 11 vCPU-minutes."]}}